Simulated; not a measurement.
{"formula": "CuMg6CoO8", "space_group": "P4/mmm", "property": "magnetic ground state among collinear orders", "method": {"name": "r²SCAN+U (U = 2.3 eV on Co)", "program": "dft", "known_error": "On oxides and halides with a U in our tests, it told rightly whether a magnet has a net moment or is an antiferromagnet in 158 of 184, missed measured ordered moments by 0.3 μB on average, and gave an order to 10 of 11 that really have none. Its competing phases and elements may have used any of our builds. Put on one zero, their energies agreed within 0.13 meV per atom in nine of ten, but about one magnetic run in fifty ended in another state."}, "notes": ["The moments are spins alone, and a site's is that within a sphere whose radius is about 0.4 of its atom's shortest bond.", "A label such as O2 counts that element's sites, in the structure's order.", "r²SCAN binds monovalent Cu in oxides too weakly against divalent Cu and the metal, by about 0.1 eV for each Cu atom in our test against measurement. So it makes Cu₂O unstable against CuO and Cu, though the real one is stable."], "caution": "Some of these results are doubtful; see the notes after them.", "values": {"magnetic_order": "ferrimagnetic", "kind_of_order_is_decided_in_this_method": true, "net_moment_μB_per_formula_unit": 1.0, "magnetisation_T": 0.078, "site_moments_μB": {"Cu": 0.65, "Co": [2.59, -2.59], "O2": 0.11, "O3": 0.07, "O4": [0.04, -0.04]}, "spin_polarisation_at_fermi_level_percent": -99, "whole_band_gap_of_the_insulating_spin_eV": 2.43, "list_of_orders": [{"order": "the ground state's order (spins opposed in half of the Co–Cu pairs at 2.99 Å, none of the Cu–Cu pairs at 4.22 Å, all of the Co–Co pairs at 4.22 Å and none of the Cu–Cu pairs at 8.39 Å)", "energy_meV_per_magnetic_atom": -24}, {"order": "spins opposed in 1/4 of the Co–Cu pairs at 2.99 Å, half of the Cu–Cu pairs at 4.22 Å, half of the Co–Co pairs at 4.22 Å and none of the Cu–Cu pairs at 8.39 Å", "energy_meV_per_magnetic_atom": -9.9}, {"order": "spins opposed in none of the Co–Cu pairs at 2.99 Å, none of the Cu–Cu pairs at 4.22 Å, none of the Co–Co pairs at 4.22 Å and all of the Cu–Cu pairs at 8.39 Å", "energy_meV_per_magnetic_atom": -0.1}, {"order": "parallel spins", "energy_meV_per_magnetic_atom": 0}, {"order": "Co opposed to Cu (spins opposed in all of the Co–Cu pairs at 2.99 Å, none of the Cu–Cu pairs at 4.22 Å, none of the Co–Co pairs at 4.22 Å and none of the Cu–Cu pairs at 8.39 Å)", "energy_meV_per_magnetic_atom": 14.8}, {"order": "spins opposed in half of the Co–Cu pairs at 2.99 Å, all of the Cu–Cu pairs at 4.22 Å, all of the Co–Co pairs at 4.22 Å and none of the Cu–Cu pairs at 8.39 Å (0.4 μB on Cu)", "energy_meV_per_magnetic_atom": 22}]}, "structure": {"cell": {"a": 4.223, "c": 8.385}, "sites": [["Cu", "1a", 0, 0, 0], ["Mg", "1b", 0, 0, 0.5], ["Mg", "1d", 0.5, 0.5, 0.5], ["Mg", "4i", 0, 0.5, 0.2475], ["Co", "1c", 0.5, 0.5, 0], ["O", "2e", 0, 0.5, 0.5], ["O", "2f", 0, 0.5, 0], ["O", "2g", 0, 0, 0.2493], ["O", "2h", 0.5, 0.5, 0.2525]], "relaxed_in": "r²SCAN+U (U = 2.3 eV on Co)", "starting_structure": "a calculated one from the Materials Project"}, "ground_state": {"method": "r²SCAN+U", "program": "dft", "energy_above_hull_meV_per_atom": 27}, "notes_on_the_results": {"notes": ["By their coarse meshes of k-points, the list's energies can be several meV off.", "The polarisation is averaged over about 0.1 eV, and is negative since it favours the minority spin.", "Another structure of this formula, one from the Materials Project in space group P4/mmm too but with its atoms arranged differently, lies 6 meV per atom below the crystal.", "Spins are opposed in half of the Co–Cu pairs at 2.99 Å and in all of the Co–Co pairs at 4.22 Å. The pairs that O bridges at over 140° are Co–O–Co at 4.22 Å (180°), all opposed; and Cu–O–Cu at 4.22 Å (180°), all parallel.", "This is the lowest state found from 11 collinear starts. The list's distances and energies, per Cu or Co atom, are from rougher runs with fewer k-points, on the structure relaxed from parallel spins. With the two compared states relaxed and with the full k-points, this state lies 24 meV per Cu or Co atom below parallel spins. The list leaves out further states, from +14.9 up.", "The electrons with a U may settle in several states, and this is the lowest that a search found in this cell. The orbitals with a U have less symmetry than the starting structure, and the atoms were free to follow. A run that starts from free atoms' orbitals, with high parallel spins, ends instead in another metallic state. That lies 8 meV per atom above the lowest state that a search of the orbitals finds, with both on a starting guess that a learned potential had relaxed and DFT hadn't.", "It is a half-metal, with its gap in the majority spin.", "The crystal comes out as a metal with its U, which suits insulators: a U favours moments, and an order of charges or orbitals that would open a gap can be missed."]}}